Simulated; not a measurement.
{"material": "amorphous SiO₂/largely crystalline HfO₂ with an oxide layer of 75% Li and 25% W", "family": "dipole layers between amorphous silica and largely crystalline hafnia", "design": {"dopant": "Li", "codopant": "W", "share": 25}, "added_cations_1e14_per_cm2": {"Li": 5.44, "W": 1.81}, "method": "Learned potentials made this structure. NEP89 quenched the two films, and PET-MAD relaxed them, and then, with every mass set to 25 u, melted the middle of the stack at 5000 K, held it at 3200 K for 4.5 ps, cooled it to 1400 K in 9 ps and then to 100 K, and relaxed it. r²SCAN at 500 eV (PAW, Γ point, dipole correction) then relaxed it for up to 12 steps, towards 0.12 eV/Å. Atoms tagged 0 stayed where the potentials put them, and those tagged 2 moved as one body. The undoped stacks' and crystalline oxides' values were calculated beforehand in the DFT code, with the same PAW files. A threshold shift is the vacuum step of a blank, which is the same stack with a layer of HfO₂, less this stack's.", "check_against_measurements": "This method missed its check: for six elements, differences between mean shifts were 0.32 V off, where 0.25 was allowed and predicting no change gives 0.44. That supports a large change's direction, and not its size. The other quantities are unchecked. No measured shift was compared for Li. No measured shift was compared for W.", "limits": "There is no silicon channel, gate metal or fixed charge, and the layer was put at the interface by hand. The potentials have no explicit long-range electrostatics. PET-MAD's energies favour large dipoles more than r²SCAN's do, so it probably exaggerates differences between layers. The slab's free faces can set its gap. The melt's height is fixed by an assumed volume for each oxide, which the added thickness mostly repeats.", "note": "This is one small glass. Its step scatters from glass to glass by 0.6 to 1.2 V, depending on the layer, so only the mean of many is a prediction. A state's shares are as the DFT code divides it among the atoms, and another division would give other shares.", "zero_of_the_shifts": "The blank only adds HfO₂ to HfO₂, which should shift nothing, yet its vacuum step lies 0.26 ± 0.05 V from that of the stack with no layer, for an unknown cause. So the zero of these shifts is unsure by about that much, and those from the blank were mostly more negative than the measured ones.", "threshold_shift_of_all_cells_V": {"mean": -0.741, "standard_error": 0.079, "cells": 127, "mean_from_the_stack_with_no_layer": -0.474}, "r2SCAN": {"vacuum_step_hafnia_less_silica_eV": 0.716, "slab_gap_eV": 3.604, "highest_filled_state_shares": {"O": 0.95, "Si": 0.0, "Hf": 0.05, "W": 0.0, "Li": 0.0}, "lowest_empty_state_shares": {"O": 0.69, "Si": 0.29, "Hf": 0.0, "W": 0.0, "Li": 0.02}, "threshold_shift_V": -2.393, "largest_force_left_eV_per_angstrom": 0.11, "dopants": {"Li": {"effective_coordination_number": 2.71, "oxygen_bond_angstrom": 1.907, "share_of_its_oxygens_on_Si": 0.53, "share_of_its_oxygens_on_Hf": 0.35}, "W": {"effective_coordination_number": 4.09, "oxygen_bond_angstrom": 1.795, "share_of_its_oxygens_on_Si": 0.0, "share_of_its_oxygens_on_Hf": 0.67}}, "Si_O_Si_bridges": 46, "oxygens_on_one_Si": 4, "O_O_bonds": 0}, "structure_from_the_learned_potentials": {"cell_angstrom": [10.5, 10.5, 28.0], "elements": "O O O O Si O O Si Si Si O O Si O O O O Si Si O O O O O Si Si O Si O O O O O Si Si Si O Si Si Si Si O O O O O O Si O O O O O O O O O O Si Si Si O O Si O O Si O O O Si O O O Hf O O Hf O O O Hf O O Hf O Hf Hf O O O O Hf Hf Hf O O O Hf Hf O O O O O O O Hf Hf Hf Hf O O Hf Hf O O O O Hf O O Hf Hf O Hf O Hf O O O Hf O O O O O O Hf O O O O O O W Li O Li Li O O O O O O O W Li Li Li", "tags": "01001011111001110110111010011010100000000111001001101010000100000110111021211212122221222112111221122222221111111222111112112112121212122222121111111111111111111", "positions_angstrom": [[6.782, 2.084, 7.35], [9.408, 8.345, 10.814], [2.41, 1.189, 8.148], [6.141, 0.869, 5.111], [1.313, 6.193, 11.693], [6.708, 7.78, 6.379], [5.792, 10.12, 11.919], [0.079, 0.999, 11.348], [10.012, 5.277, 9.603], [6.307, 8.556, 11.828], [10.405, 2.255, 12.337], [4.824, 8.987, 5.232], [7.979, 6.825, 6.797], [6.858, 3.725, 10.514], [4.71, 6.165, 9.724], [0.747, 6.115, 10.192], [10.348, 5.186, 8.033], [2.476, 0.39, 9.556], [8.36, 7.615, 9.782], [9.706, 1.882, 7.753], [1.458, 1.137, 10.543], [9.607, 8.326, 13.796], [8.606, 6.013, 10.074], [5.014, 4.557, 7.548], [5.232, 0.794, 10.971], [10.426, 5.354, 6.417], [1.465, 5.712, 5.965], [10.027, 3.834, 12.196], [2.094, 9.354, 9.205], [2.702, 5.34, 8.243], [9.848, 3.903, 10.487], [10.083, 3.88, 5.861], [8.73, 4.217, 13.008], [9.359, 0.531, 8.587], [7.016, 2.098, 5.738], [4.957, 0.007, 5.839], [5.346, 5.989, 5.289], [6.513, 0.741, 8.208], [1.21, 9.049, 7.871], [5.143, 7.518, 5.899], [9.977, 2.309, 6.207], [6.934, 8.174, 10.334], [0.054, 10.158, 12.214], [0.765, 4.882, 12.504], [9.336, 6.486, 5.922], [7.905, 10.429, 8.226], [3.875, 0.318, 10.299], [2.366, 6.455, 7.116], [0.948, 1.643, 5.872], [5.107, 2.164, 11.811], [6.241, 1.091, 9.74], [7.331, 5.355, 6.986], [0.984, 7.643, 12.267], [8.602, 1.874, 5.398], [4.176, 3.653, 9.898], [1.222, 7.476, 7.661], [6.362, 3.542, 5.338], [3.753, 7.246, 6.762], [2.174, 0.802, 6.552], [4.457, 6.242, 11.326], [5.979, 4.816, 6.267], [10.334, 9.829, 8.146], [5.356, 10.391, 7.436], [4.13, 4.898, 8.864], [1.809, 9.721, 6.524], [2.905, 5.996, 11.668], [5.391, 3.577, 11.037], [3.577, 0.885, 5.731], [9.395, 0.988, 10.163], [4.968, 7.624, 11.914], [10.142, 8.582, 12.307], [8.545, 7.534, 8.117], [7.698, 5.576, 21.063], [7.722, 1.723, 17.118], [2.446, 6.696, 21.359], [9.365, 1.725, 19.239], [2.501, 4.165, 18.957], [9.448, 1.444, 21.361], [1.047, 9.492, 17.05], [7.696, 8.103, 20.871], [3.988, 8.918, 14.552], [4.196, 4.112, 22.459], [4.188, 2.855, 20.876], [5.946, 8.068, 22.822], [2.446, 1.447, 21.361], [5.949, 1.69, 19.198], [5.948, 6.694, 21.354], [4.195, 9.361, 22.457], [2.449, 5.262, 22.889], [0.65, 4.316, 17.144], [0.76, 6.795, 17.197], [0.693, 8.102, 20.873], [7.82, 8.132, 18.712], [2.449, 0.347, 17.654], [4.338, 3.083, 18.834], [5.949, 5.26, 22.883], [0.694, 2.853, 20.878], [7.243, 9.875, 18.075], [5.989, 0.548, 17.039], [5.947, 1.445, 21.359], [9.447, 2.817, 22.831], [2.444, 8.069, 22.829], [5.946, 0.009, 22.886], [2.447, 0.011, 22.887], [4.196, 0.33, 21.067], [7.696, 2.852, 20.875], [5.899, 4.214, 18.629], [9.509, 5.584, 17.517], [7.645, 3.164, 18.594], [0.618, 2.972, 18.77], [4.098, 8.167, 18.766], [2.496, 6.829, 19.154], [9.579, 9.379, 18.864], [0.696, 9.358, 22.458], [7.697, 9.357, 22.456], [9.447, 0.007, 22.888], [3.784, 7.022, 16.966], [5.276, 1.725, 15.086], [5.947, 7.356, 19.131], [9.344, 0.392, 17.546], [9.462, 6.859, 19.199], [7.697, 0.328, 21.069], [2.312, 5.461, 17.481], [7.905, 8.546, 15.078], [9.446, 8.066, 22.825], [0.766, 8.258, 18.657], [4.192, 1.724, 17.348], [7.698, 4.111, 22.456], [2.388, 1.646, 19.242], [9.446, 5.26, 22.885], [0.594, 1.492, 17.402], [0.697, 4.109, 22.462], [9.124, 9.968, 15.808], [5.946, 2.82, 22.827], [6.472, 9.883, 15.464], [0.697, 0.326, 21.068], [0.699, 5.575, 21.069], [2.445, 2.819, 22.833], [9.449, 6.694, 21.356], [4.188, 8.105, 20.873], [9.414, 4.227, 19.033], [4.196, 5.578, 21.068], [3.503, 4.023, 16.458], [8.131, 4.375, 16.808], [2.44, 9.388, 19.131], [3.65, 2.456, 15.399], [0.307, 9.286, 15.311], [2.523, 1.076, 15.58], [7.632, 4.972, 11.655], [8.263, 2.76, 10.034], [8.339, 7.371, 16.843], [7.223, 8.338, 13.075], [3.168, 3.09, 13.845], [4.392, 9.715, 17.526], [6.18, 7.113, 15.205], [5.133, 4.906, 12.023], [3.625, 6.126, 14.33], [4.433, 7.374, 15.237], [8.125, 3.956, 14.95], [3.256, 4.734, 13.195], [5.271, 10.392, 14.148]]}, "structure_after_r2SCAN": {"cell_angstrom": [10.5, 10.5, 28.0], "elements": "O O O O Si O O Si Si Si O O Si O O O O Si Si O O O O O Si Si O Si O O O O O Si Si Si O Si Si Si Si O O O O O O Si O O O O O O O O O O Si Si Si O O Si O O Si O O O Si O O O Hf O O Hf O O O Hf O O Hf O Hf Hf O O O O Hf Hf Hf O O O Hf Hf O O O O O O O Hf Hf Hf Hf O O Hf Hf O O O O Hf O O Hf Hf O Hf O Hf O O O Hf O O O O O O Hf O O O O O O W Li O Li Li O O O O O O O W Li Li Li", "tags": "01001011111001110110111010011010100000000111001001101010000100000110111021211212122221222112111221122222221111111222111112112112121212122222121111111111111111111", "positions_angstrom": [[6.782, 2.084, 7.35], [9.43, 8.354, 10.724], [2.41, 1.189, 8.148], [6.141, 0.869, 5.111], [1.338, 6.259, 11.593], [6.708, 7.78, 6.379], [5.789, 10.104, 11.864], [0.074, 0.994, 11.361], [9.97, 5.288, 9.591], [6.316, 8.553, 11.704], [10.449, 2.289, 12.304], [4.824, 8.987, 5.232], [7.979, 6.825, 6.797], [6.867, 3.746, 10.5], [4.77, 6.156, 9.678], [0.684, 6.166, 10.137], [10.348, 5.186, 8.033], [2.483, 0.377, 9.554], [8.35, 7.615, 9.759], [9.706, 1.882, 7.753], [1.456, 1.076, 10.555], [9.672, 8.088, 13.657], [8.56, 6.009, 10.059], [5.014, 4.557, 7.548], [5.242, 0.804, 10.951], [10.426, 5.354, 6.417], [1.465, 5.712, 5.965], [10.068, 3.868, 12.157], [2.122, 9.342, 9.182], [2.702, 5.34, 8.243], [9.872, 3.908, 10.456], [10.083, 3.88, 5.861], [8.754, 4.225, 12.944], [9.359, 0.531, 8.587], [7.016, 2.098, 5.738], [4.957, 0.007, 5.839], [5.346, 5.989, 5.289], [6.513, 0.741, 8.208], [1.21, 9.049, 7.871], [5.143, 7.518, 5.899], [9.977, 2.309, 6.207], [6.907, 8.214, 10.193], [-0.042, 10.161, 12.229], [0.796, 4.952, 12.441], [9.336, 6.486, 5.922], [7.905, 10.429, 8.226], [3.895, 0.334, 10.26], [2.366, 6.455, 7.116], [0.948, 1.643, 5.872], [5.146, 2.165, 11.784], [6.258, 1.106, 9.729], [7.331, 5.355, 6.986], [1.1, 7.751, 12.097], [8.602, 1.874, 5.398], [4.181, 3.643, 9.88], [1.222, 7.476, 7.661], [6.362, 3.542, 5.338], [3.753, 7.246, 6.762], [2.174, 0.802, 6.552], [4.474, 6.23, 11.281], [5.979, 4.816, 6.267], [10.334, 9.829, 8.146], [5.356, 10.391, 7.436], [4.13, 4.898, 8.864], [1.809, 9.721, 6.524], [2.902, 5.969, 11.452], [5.399, 3.584, 11.022], [3.577, 0.885, 5.731], [9.398, 0.994, 10.16], [4.984, 7.621, 11.85], [10.166, 8.554, 12.219], [8.545, 7.534, 8.117], [7.755, 5.487, 20.723], [7.781, 1.675, 16.76], [2.503, 6.606, 21.02], [9.41, 1.65, 18.895], [2.573, 4.088, 18.575], [9.505, 1.355, 21.021], [1.13, 9.404, 16.721], [7.753, 8.014, 20.531], [3.959, 8.95, 14.298], [4.253, 4.023, 22.12], [4.245, 2.766, 20.537], [6.004, 7.979, 22.483], [2.503, 1.358, 21.021], [6.002, 1.59, 18.833], [6.006, 6.605, 21.015], [4.253, 9.272, 22.118], [2.506, 5.172, 22.55], [0.688, 4.244, 16.816], [0.795, 6.73, 16.844], [0.75, 8.013, 20.534], [7.866, 8.074, 18.406], [2.512, 0.271, 17.319], [4.393, 3.009, 18.517], [6.007, 5.171, 22.544], [0.752, 2.764, 20.539], [7.312, 9.817, 17.741], [6.037, 0.521, 16.753], [6.005, 1.355, 21.02], [9.504, 2.728, 22.492], [2.501, 7.98, 22.489], [6.004, -0.081, 22.546], [2.505, -0.079, 22.548], [4.253, 0.24, 20.728], [7.753, 2.763, 20.536], [5.954, 4.129, 18.321], [9.556, 5.506, 17.206], [7.707, 3.095, 18.28], [0.681, 2.893, 18.432], [4.144, 8.109, 18.45], [2.546, 6.752, 18.809], [9.64, 9.302, 18.518], [0.754, 9.268, 22.119], [7.754, 9.268, 22.117], [9.505, -0.082, 22.548], [3.806, 7.006, 16.641], [5.317, 1.724, 14.721], [5.995, 7.295, 18.792], [9.388, 0.331, 17.226], [9.509, 6.789, 18.861], [7.755, 0.238, 20.73], [2.349, 5.395, 17.122], [7.917, 8.473, 14.862], [9.503, 7.976, 22.486], [0.825, 8.182, 18.327], [4.227, 1.713, 16.983], [7.756, 4.021, 22.116], [2.452, 1.571, 18.902], [9.503, 5.17, 22.546], [0.646, 1.419, 17.071], [0.755, 4.02, 22.123], [9.17, 9.887, 15.486], [6.003, 2.731, 22.488], [6.493, 9.832, 15.174], [0.755, 0.237, 20.728], [0.756, 5.485, 20.73], [2.503, 2.73, 22.493], [9.506, 6.604, 21.017], [4.245, 8.015, 20.534], [9.48, 4.155, 18.722], [4.253, 5.489, 20.729], [3.49, 4.005, 15.997], [8.149, 4.311, 16.544], [2.489, 9.322, 18.808], [3.668, 2.4, 15.023], [0.32, 9.078, 15.082], [2.576, 1.001, 15.243], [7.576, 5.009, 11.712], [8.269, 2.732, 10.15], [8.335, 7.279, 16.535], [7.365, 8.304, 12.821], [3.128, 2.961, 13.449], [4.46, 9.681, 17.24], [6.112, 7.057, 14.801], [5.146, 4.913, 11.992], [3.44, 6.182, 14.015], [4.376, 7.368, 14.904], [8.088, 3.727, 14.794], [2.922, 4.691, 13.081], [5.256, 10.378, 13.936]]}, "run_times": ["melt and quench of 2 cells with the learned potential PET-MAD, 64 runs (161 atoms): 2,930 to 5,419 s each on 4 vCPUs (AMD EPYC, Intel Xeon).", "r²SCAN relaxation, 127 runs (161 atoms): 95 to 744 s each on 16 vCPUs (AMD EPYC, Intel Xeon).", "HSE06 single point, 4 runs (161 atoms): 447 to 603 s each on 16 vCPUs (AMD EPYC, Intel Xeon)."]}